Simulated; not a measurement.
{"formula": "CsMo(SO4)2", "space_group": "P-3", "property": "Bader charges", "method": {"name": "r²SCAN+U (U = 2.7 eV on Mo), with Bader's analysis of the density", "program": "our DFT code", "known_error": "In our tests on over 100 crystals, our DFT code's and VASP's mean charges of an element differed by 0.01 e in the median, and by about 0.3 e at most, in perchlorates, where our DFT code's match a calculation with all the electrons."}, "notes": ["A Bader charge is not an oxidation state: in a salt it's usually smaller, and in an alloy it also counts how the atoms share the space.", "Our own script averages the atoms' charges, and gives any maximum of the density on a bond between two like atoms of a non-metal or metalloid to those atoms.", "The remaining notes are on the crystal's structure and ground state.", "The gap in r²SCAN+U may be too narrow, but a U on Mo or W can also open a gap in a crystal that is really a metal.", "r²SCAN+U can choose the wrong magnetic order, or give one to a crystal that really has none."], "caution": "The crystal's structure or ground state is in some doubt; see the notes after the results.", "structure": {"cell": {"a": 4.967, "c": 8.938}, "sites": [["Cs", "1a", 0, 0, 0], ["Mo", "1b", 0, 0, 0.5], ["S", "2d", "1/3", "2/3", 0.3014], ["O", "2d", "1/3", "2/3", 0.139], ["O", "6g", 0.0683, 0.3701, 0.3576]], "relaxed_in": "r²SCAN+U (U = 2.7 eV on Mo)", "starting_structure": "a calculated one from the Alexandria database"}, "values": {"mean_charges_e": {"Cs": 0.93, "Mo": 2.15, "S": 4.1, "O": -1.41}, "mean_basin_volumes_Å3": {"Cs": 36.2, "Mo": 12.6, "S": 3.5, "O": 15.9}}, "ground_state": {"method": "r²SCAN+U", "program": "our DFT code", "energy_above_hull_meV_per_atom": 0, "magnetic_order": "ferromagnetic", "kind_of_order_is_decided_in_this_method": false}, "notes_on_the_results": {"notes": ["The basins leave out 4% of the cell, where the density is under 0.001 electrons per bohr³.", "The remaining notes are on the crystal's structure and ground state.", "The magnetic order is undecided, since the lowest states are too close to rank with confidence."]}, "run_times": {"this_property": ["Our DFT code, r²SCAN+U single point with Bader charges (12 atoms, 288 k-points, spin-polarised): 9 s on 16 vCPUs (AMD EPYC)."]}}